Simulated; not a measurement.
{"formula": "Sr2ErCu2GaO7", "space_group": "Ima2", "property": "effective masses", "method": {"name": "r²SCAN without spin–orbit coupling or phonons, as the bare bands' conductivity masses, averaged over each edge's carriers at 300 K", "program": "Our DFT code and BoltzTraP2 26.3.1", "known_error": "We have no test on magnets, whose masses depend strongly on the functional."}, "notes": ["A carrier's mass is the harmonic mean over directions.", "The distance to the next band is the least at one k-point, among the states within 0.1 eV of the edge.", "Real 4f levels, which are left out, can lie within the gap, and then take the place of a band edge.", "The moments are held in their order, which a real crystal may have lost at 300 K. Another order, even of nearly the same energy, can halve or double a heavy mass.", "Values are capped at 50 mₑ. A heavier mass is only rough, and the interpolation's noise can make it far too light.", "Coordinates of k are in the reciprocal axes of the conventional cell.", "The remaining notes are on the crystal's structure and ground state.", "Er is calculated as trivalent, with its 4f electrons held in the core, so their moment and levels are left out. Its PAW file is pslibrary's, regenerated with an added f projector that was set by agreement with VASP.", "r²SCAN can choose the wrong magnetic order, or give one to a crystal that really has none."], "caution": "Some of these results are doubtful; see the notes after them.", "values": {"electron_mass_mₑ": 1.1, "electron_masses_by_direction_mₑ": {"along c": 0.72, "along b": 0.72, "along a": 44}, "electron_density_of_states_mass_mₑ": 2.1, "effective_density_of_conduction_states_at_300_K_per_cm3": 7.7e+19, "conduction_bottom_at": "zone-boundary point k = (0, 0.5, 0.5)", "distance_to_the_next_conduction_band_of_its_spin_eV": 0.0, "hole_mass_mₑ": 0.59, "hole_masses_by_direction_mₑ": {"along b": 0.33, "along c": 0.49, "along a": "over 50"}, "hole_density_of_states_mass_mₑ": 2.3, "effective_density_of_valence_states_at_300_K_per_cm3": 8.9e+19, "valence_top_at": "zone-boundary point k = (0.5, 0.5, 0)", "distance_to_the_next_valence_band_of_its_spin_eV": 0.0}, "structure": {"cell": {"a": 22.885, "b": 5.44, "c": 5.352}, "sites": [["Sr", "8c", 0.1504, 0.0147, 0], ["Er", "4a", 0, 0, 0.002], ["Cu", "8c", 0.0699, 0.5007, 0.0033], ["Ga", "4b", 0.25, 0.5698, 0.959], ["O", "4b", 0.25, 0.615, 0.6074], ["O", "8c", 0.061, 0.2401, 0.2436], ["O", "8c", 0.0631, 0.7599, 0.7635], ["O", "8c", 0.1757, 0.04, 0.5232]], "relaxed_in": "r²SCAN", "starting_structure": "a calculated one from the Materials Project"}, "ground_state": {"method": "r²SCAN", "program": "our DFT code", "energy_above_hull_meV_per_atom": 2, "magnetic_order_without_4f_moments": "antiferromagnetic"}, "notes_on_the_results": {"notes": ["Holes, whose edge lies at the zone-boundary point k = (0.5, 0.5, 0): 0.33 mₑ along b, 0.49 along c and over 790 along a, with a harmonic mean of 0.59. Their density-of-states mass, with all bands and valleys, is 2.32 mₑ. At the edge's own wavevector, the next band of its spin lies 0.02 eV lower. Among the states within 0.1 eV of the edge, that vertical distance falls to zero.", "The gap of these bands, 0.50 eV, is well under HSE06's, 2.82, but HSE06 can overstate the gaps of such compounds, so either may be the nearer.", "The remaining notes are on the crystal's structure and ground state.", "Without a U, the gap in r²SCAN of a compound with moments on an open d shell can be several times too narrow."]}, "run_times": {"this_property": ["Our DFT code, r²SCAN single point with band energies, 7 runs (26 atoms, 147 k-points, spin-polarised): from 53 s (bands at 1 k-point) to 3.6 min (bands at 262 k-points) on 16 vCPUs (AMD EPYC), summing to 18 min.", "BoltzTraP2, band interpolation and Boltzmann transport (26 atoms, 8 bands, 843 irreducible k-points): 25 s on 4 vCPUs (Intel Xeon).", "Together these used 4.7 vCPU-hours."]}}